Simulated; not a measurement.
{"material": "amorphous MgSiO₃ on 4H-SiC", "family": "amorphous insulators on GaN and silicon carbide", "design": {"channel": "4H-SiC", "host": "Si", "guest": "Mg", "share": 0.5, "nitrogen": 0}, "what": "one cell of amorphous MgSiO₃", "formula": "Mg24O72Si24", "method": "Quenched from the melt with the learned potential PET-MAD, which also gave the vibrations, and relaxed with its cell in r²SCAN (our DFT code). The gap with vibrations is from one snapshot, so its difference from the gap at rest is noisy. A gap is at Γ. It passes over one filled level for every 20 anions, and up to as many empty ones that are spread over fewer than ten atoms. The optical permittivity is from r²SCAN in VASP.", "check_against_measurements": {"summary": "Barriers for holes were compared with 18 photoemission values from three groups, mostly of simple oxides on GaN. A change of insulator within one group's values was 0.63 eV off, against 1.03 eV for predicting no change, but among the metal oxides alone it was hardly better than predicting no change. Barriers for electrons failed the same check (1.6 eV off, no better than no change), and oxynitrides, the interface's own dipole and the other properties are unchecked.", "properties": {"barrier for holes": {"bar": "missed, with an error in a change of 0.63 eV, where 0.5 was allowed and predicting no change gives 1.03", "least_change_taken_as_resolved": "0.65 eV"}}, "failed": {"barrier for electrons": "an error in a change of 1.63 eV, against a bar of 0.50 and 1.60 for predicting no change"}}, "caveats": ["The hybrid's gaps of these glasses can miss those of real films by about 2 eV either way. Silica's is 9.9 eV against a measured 8.9 (Afanas'ev and Stesmans, 2000), and MgO's barriers on GaN are 2.3 eV for holes and 0.1 for electrons, against a measured 1.2 and 2.8 (Supardan and colleagues, 2019)."], "caution": "Some of these results are doubtful; see the notes after them.", "quench_ps": 14.4, "partly_crystallised": false, "density_g_cm3": 2.647, "optical_permittivity_zz": 2.421, "gap_ev": {"r2scan": 4.739, "hse06": 5.852, "dielectric_dependent_pbe0": 8.247, "dielectric_dependent_pbe0_with_vibrations": 7.995}, "cations": {"Mg": {"anions_around": 4.625, "median_bond_angstrom": 2.018}, "Si": {"anions_around": 4.0, "median_bond_angstrom": 1.628}}, "largest_force_left_ev_angstrom": 0.019, "structure_from_learned_potential": {"lattice_angstrom": [[11.466, 0.0, 0.0], [0.0, 11.466, 0.0], [0.0, 0.0, 11.466]], "sites_fractional": [["O", 0.5264, 0.0124, 0.5556], ["Mg", 0.0626, 0.7851, 0.6569], ["O", 0.4862, 0.0022, 0.9637], ["O", 0.9605, 0.5066, 0.9551], ["Mg", 0.0434, 0.6841, 0.3364], ["O", 0.3503, 0.3113, 0.9248], ["Mg", 0.6895, 0.4648, 0.0623], ["Si", 0.4028, 0.5225, 0.395], ["O", 0.4452, 0.2274, 0.4958], ["Mg", 0.1675, 0.1059, 0.6815], ["O", 0.7457, 0.8702, 0.2825], ["O", 0.1207, 0.946, 0.5941], ["O", 0.3057, 0.8482, 0.4786], ["Si", 0.2287, 0.6551, 0.1381], ["O", 0.5591, 0.7913, 0.3968], ["O", 0.341, 0.4218, 0.6731], ["O", 0.9037, 0.726, 0.9272], ["O", 0.6587, 0.1095, 0.0951], ["Si", 0.1801, 0.8237, 0.9376], ["Si", 0.5981, 0.7863, 0.7261], ["O", 0.1546, 0.3753, 0.7975], ["O", 0.0062, 0.1522, 0.6867], ["O", 0.9575, 0.8301, 0.3077], ["O", 0.4939, 0.8711, 0.7786], ["O", 0.0758, 0.0699, 0.185], ["Mg", 0.6147, 0.6291, 0.4605], ["Si", 0.6034, 0.8461, 0.2779], ["O", 0.1377, 0.4874, 0.5853], ["Mg", 0.6179, 0.0562, 0.7128], ["Mg", 0.0071, 0.2452, 0.5424], ["O", 0.6321, 0.3472, 0.6842], ["Si", 0.4408, 0.8702, 0.9143], ["O", 0.8085, 0.0548, 0.6902], ["Mg", 0.771, 0.3551, 0.5869], ["Si", 0.8133, 0.1586, 0.367], ["O", 0.6797, 0.1194, 0.3369], ["O", 0.017, 0.3786, 0.1978], ["Mg", 0.462, 0.4408, 0.9433], ["O", 0.8521, 0.2516, 0.8262], ["Si", 0.8567, 0.9035, 0.371], ["O", 0.7721, 0.4983, 0.7865], ["O", 0.5096, 0.5676, 0.3069], ["O", 0.0562, 0.2073, 0.389], ["Si", 0.8155, 0.918, 0.6431], ["O", 0.6292, 0.3727, 0.9229], ["Si", 0.2144, 0.2795, 0.8897], ["O", 0.6791, 0.7173, 0.8128], ["Mg", 0.8402, 0.6668, 0.7751], ["O", 0.4817, 0.5078, 0.5124], ["Mg", 0.4048, 0.1464, 0.8725], ["Si", 0.5922, 0.104, 0.2262], ["O", 0.3339, 0.4124, 0.3464], ["O", 0.3673, 0.6726, 0.1652], ["O", 0.7686, 0.6521, 0.3565], ["O", 0.2387, 0.2151, 0.2626], ["Si", 0.2179, 0.9619, 0.4961], ["Mg", 0.9608, 0.8794, 0.8869], ["O", 0.3028, 0.8918, 0.9126], ["O", 0.6999, 0.9006, 0.9968], ["O", 0.1632, 0.741, 0.2283], ["O", 0.2957, 0.6874, 0.6386], ["O", 0.9663, 0.6249, 0.6651], ["Mg", 0.8084, 0.7155, 0.2075], ["Si", 0.2528, 0.7117, 0.51], ["O", 0.8573, 0.2191, 0.2492], ["O", 0.4625, 0.1518, 0.7126], ["O", 0.8871, 0.0382, 0.3707], ["Si", 0.906, 0.6214, 0.0203], ["Si", 0.1313, 0.1315, 0.3009], ["O", 0.7625, 0.6172, 0.0558], ["Mg", 0.7386, 0.2392, 0.9587], ["Mg", 0.4217, 0.5809, 0.6689], ["Mg", 0.4755, 0.855, 0.5245], ["O", 0.5446, 0.7147, 0.6171], ["O", 0.9005, 0.8423, 0.7217], ["O", 0.5955, 0.7366, 0.1808], ["O", 0.4881, 0.7579, 0.9746], ["O", 0.949, 0.0525, 0.8903], ["O", 0.1215, 0.2727, 0.9953], ["O", 0.4948, 0.1988, 0.2237], ["Mg", 0.387, 0.2493, 0.3351], ["Si", 0.4337, 0.1144, 0.5775], ["O", 0.81, 0.3475, 0.0772], ["Mg", 0.4801, 0.3539, 0.6037], ["Si", 0.6436, 0.4389, 0.793], ["O", 0.9377, 0.3981, 0.6257], ["O", 0.5238, 0.5167, 0.7965], ["O", 0.1974, 0.5166, 0.1445], ["Si", 0.9054, 0.1288, 0.7784], ["O", 0.8275, 0.2321, 0.4851], ["O", 0.1805, 0.263, 0.5996], ["O", 0.1098, 0.813, 0.8187], ["O", 0.6785, 0.8907, 0.6697], ["O", 0.9586, 0.5409, 0.4388], ["O", 0.3114, 0.6287, 0.4115], ["O", 0.7332, 0.493, 0.4985], ["O", 0.5447, 0.9663, 0.2347], ["Mg", 0.0902, 0.8967, 0.2013], ["Mg", 0.1811, 0.3788, 0.2643], ["Mg", 0.9234, 0.4095, 0.8102], ["Si", 0.9997, 0.5196, 0.5804], ["O", 0.9563, 0.6479, 0.1494], ["O", 0.8116, 0.4418, 0.2818], ["O", 0.1805, 0.0065, 0.3671], ["O", 0.2059, 0.7006, 0.004], ["O", 0.2303, 0.1455, 0.8401], ["O", 0.6605, 0.1041, 0.8754], ["O", 0.3018, 0.0591, 0.5637], ["Mg", 0.0757, 0.0941, 0.0145], ["Mg", 0.6562, 0.7386, 0.9821], ["O", 0.8325, 0.8778, 0.5085], ["O", 0.1142, 0.721, 0.4924], ["Mg", 0.0785, 0.4328, 0.0508], ["Si", 0.2075, 0.3852, 0.6591], ["Si", 0.8814, 0.3465, 0.1999], ["Si", 0.8188, 0.5276, 0.3938], ["Si", 0.6326, 0.0195, 0.985], ["Si", 0.4971, 0.6268, 0.1755], ["O", 0.0977, 0.908, 0.0207], ["O", 0.531, 0.5285, 0.0806]]}, "structure_after_r2scan": {"lattice_angstrom": [[11.769, -0.067, -0.294], [-0.067, 11.483, -0.257], [-0.294, -0.257, 11.198]], "sites_fractional": [["O", 0.5127, 0.0112, 0.553], ["Mg", 0.0522, 0.7868, 0.6448], ["O", 0.4875, 0.999, 0.9635], ["O", 0.957, 0.5108, 0.9539], ["Mg", 0.0481, 0.6864, 0.3178], ["O", 0.3611, 0.3064, 0.9379], ["Mg", 0.6974, 0.4654, 0.072], ["Si", 0.4034, 0.5209, 0.3902], ["O", 0.4305, 0.2231, 0.5006], ["Mg", 0.1626, 0.1079, 0.6823], ["O", 0.7475, 0.8666, 0.2816], ["O", 0.1164, 0.9423, 0.5859], ["O", 0.2992, 0.8449, 0.4753], ["Si", 0.2327, 0.6594, 0.1306], ["O", 0.567, 0.7948, 0.3981], ["O", 0.3394, 0.4271, 0.6771], ["O", 0.9115, 0.7323, 0.9378], ["O", 0.6514, 0.1132, 0.1015], ["Si", 0.1889, 0.8256, 0.9277], ["Si", 0.6043, 0.7876, 0.7199], ["O", 0.1719, 0.3816, 0.8171], ["O", 0.0052, 0.1498, 0.6917], ["O", 0.959, 0.8348, 0.305], ["O", 0.5051, 0.8751, 0.7715], ["O", 0.0629, 0.0709, 0.1833], ["Mg", 0.617, 0.6286, 0.4592], ["Si", 0.6084, 0.8458, 0.2785], ["O", 0.132, 0.4902, 0.6051], ["Mg", 0.6115, 0.0516, 0.7104], ["Mg", 0.0025, 0.2487, 0.5524], ["O", 0.6294, 0.3431, 0.6775], ["Si", 0.4442, 0.867, 0.9032], ["O", 0.8074, 0.0541, 0.691], ["Mg", 0.767, 0.3606, 0.5878], ["Si", 0.8122, 0.1652, 0.3667], ["O", 0.6774, 0.1347, 0.3406], ["O", 0.0177, 0.3809, 0.199], ["Mg", 0.4696, 0.4371, 0.9377], ["O", 0.8508, 0.2492, 0.8264], ["Si", 0.861, 0.907, 0.3689], ["O", 0.7677, 0.4998, 0.783], ["O", 0.5077, 0.5716, 0.3096], ["O", 0.051, 0.1939, 0.4026], ["Si", 0.8137, 0.9176, 0.6428], ["O", 0.6339, 0.3726, 0.9202], ["Si", 0.2253, 0.2812, 0.9044], ["O", 0.6857, 0.723, 0.8101], ["Mg", 0.8421, 0.6724, 0.7767], ["O", 0.4784, 0.502, 0.5124], ["Mg", 0.4016, 0.139, 0.881], ["Si", 0.5864, 0.1038, 0.2298], ["O", 0.3397, 0.4098, 0.3281], ["O", 0.3702, 0.6687, 0.1585], ["O", 0.7725, 0.6539, 0.3619], ["O", 0.2258, 0.2131, 0.2709], ["Si", 0.2132, 0.9573, 0.4933], ["Mg", 0.9715, 0.8813, 0.889], ["O", 0.3091, 0.8864, 0.8938], ["O", 0.6927, 0.8983, 0.0073], ["O", 0.1694, 0.7477, 0.2213], ["O", 0.3036, 0.6915, 0.6386], ["O", 0.9611, 0.6324, 0.664], ["Mg", 0.8123, 0.715, 0.2131], ["Si", 0.2523, 0.7083, 0.5081], ["O", 0.8562, 0.226, 0.2514], ["O", 0.4592, 0.1486, 0.7219], ["O", 0.8778, 0.0427, 0.3672], ["Si", 0.9063, 0.625, 0.0238], ["Si", 0.1223, 0.1297, 0.306], ["O", 0.7664, 0.6202, 0.0525], ["Mg", 0.7379, 0.2371, 0.9518], ["Mg", 0.4237, 0.5837, 0.6691], ["Mg", 0.4698, 0.85, 0.5182], ["O", 0.5436, 0.7102, 0.611], ["O", 0.8951, 0.8437, 0.7264], ["O", 0.5928, 0.7341, 0.1776], ["O", 0.4867, 0.7517, 0.9581], ["O", 0.954, 0.055, 0.8941], ["O", 0.1383, 0.2777, 0.0119], ["O", 0.4809, 0.1848, 0.2255], ["Mg", 0.3788, 0.2434, 0.3342], ["Si", 0.4237, 0.1123, 0.5822], ["O", 0.8173, 0.3467, 0.0681], ["Mg", 0.4729, 0.3561, 0.6058], ["Si", 0.6438, 0.4379, 0.7907], ["O", 0.9359, 0.4012, 0.639], ["O", 0.5286, 0.515, 0.7935], ["O", 0.1934, 0.5235, 0.1381], ["Si", 0.9073, 0.128, 0.7803], ["O", 0.8321, 0.2389, 0.4903], ["O", 0.1742, 0.2661, 0.6122], ["O", 0.1078, 0.8132, 0.8102], ["O", 0.6789, 0.8876, 0.6558], ["O", 0.9531, 0.5269, 0.4456], ["O", 0.3112, 0.6237, 0.4081], ["O", 0.7299, 0.4919, 0.4925], ["O", 0.5501, 0.964, 0.237], ["Mg", 0.097, 0.9023, 0.2], ["Mg", 0.1876, 0.3776, 0.2462], ["Mg", 0.9073, 0.4093, 0.8151], ["Si", 0.997, 0.5181, 0.5899], ["O", 0.9567, 0.6428, 0.1606], ["O", 0.8094, 0.4485, 0.2697], ["O", 0.1769, 0.0005, 0.36], ["O", 0.2118, 0.7036, 0.994], ["O", 0.2292, 0.1452, 0.8496], ["O", 0.6631, 0.094, 0.8774], ["O", 0.2933, 0.0578, 0.5689], ["Mg", 0.0856, 0.0989, 0.0151], ["Mg", 0.6508, 0.7357, 0.9822], ["O", 0.8428, 0.8798, 0.5075], ["O", 0.1163, 0.711, 0.4855], ["Mg", 0.0726, 0.435, 0.0472], ["Si", 0.2077, 0.39, 0.6734], ["Si", 0.8848, 0.3484, 0.198], ["Si", 0.8177, 0.5278, 0.3951], ["Si", 0.6312, 0.017, 0.989], ["Si", 0.4974, 0.6252, 0.1747], ["O", 0.1186, 0.9146, 0.0169], ["O", 0.5381, 0.5258, 0.081]]}, "notes_on_the_results": {"known_limit": "Against 12 measured cases on GaN and SiC, ten of this method's conduction edges were within about 0.8 eV, as often high as low. MgO's was about 3 eV too low, and that of an oxide of Al and Ti 1.5 eV too high. So a change in the barrier for electrons between insulators was no better than predicting none. "}, "run_times": ["r²SCAN and HSE06 on the channel's crystal in our DFT code (8 atoms): 8 s on 16 vCPUs (Intel Xeon).", "melt, quench and vibrations of the glass with PET-MAD, 6 runs (120 atoms): 3,242 to 4,259 s each on 4 vCPUs (AMD EPYC).", "r²SCAN relaxation of the glass in our DFT code, 6 runs (120 atoms): 161 to 710 s each on 16 vCPUs (Intel Xeon).", "levels of the glass in our DFT code, once with HSE06 and twice with dielectric-dependent PBE0, 6 runs (120 atoms): 285 to 844 s each on 16 vCPUs (AMD EPYC, Intel Xeon).", "melt and quench of the insulator on the channel with PET-MAD, 10 runs (295 atoms): 718 to 3,267 s each on 16 vCPUs (AMD EPYC, Intel Xeon).", "r²SCAN relaxation of the stack in our DFT code, 10 runs (391 atoms): 131 to 776 s each on 16 vCPUs (AMD EPYC, Intel Xeon)."]}